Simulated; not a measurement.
{"formula": "Bi2MnTe4", "space_group": "R-3m", "property": "the elastic constants, and the bulk, shear and Young's moduli", "method": {"name": "small strains, starting from the crystal as relaxed in PBE+U (U = 3.9 eV on Mn)", "program": "our DFT code", "run_in": "PBE+U", "as_run": ["Our DFT code strained the relaxed crystal, in PBE+U."], "by_quantity": ["bulk modulus: PBE+U, Hill's mean"], "in_general": "The cell is strained slightly along each independent direction, its atoms are relaxed, and the elastic constants are read from the stresses, in the ground state's own method and magnetic order. The moduli are Hill's means for a dense polycrystal at 0 K. They say how a perfect crystal gives at first, and nothing of when it yields or breaks. Our DFT code, VASP or ABINIT gives the forces and stresses, and our own scripts fit the constants to them. Outside our DFT code they also relax the atoms, and they correct VASP's stress for its cutoff."}, "notes": ["Our DFT code strained the relaxed crystal, in PBE+U."], "caution": "Some of these results are doubtful; see the notes after them.", "structure": {"cell": {"a": 4.386, "c": 42.96}, "sites": [["Bi", "6c", 0, 0, 0.4201], ["Mn", "3a", 0, 0, 0], ["Te", "6c", 0, 0, 0.1269], ["Te", "6c", 0, 0, 0.2963]], "relaxed_in": "PBE+U (U = 3.9 eV on Mn)", "starting_structure": "a measured one from the Crystallography Open Database"}, "values": {"bulk_modulus_in_GPa": 14, "shear_modulus_in_GPa": 10, "Young's_modulus_in_GPa": 25}, "notes_on_the_results": {"notes": ["Elastic constants in GPa (atoms relaxed under strains of about 1%, x along a and y in the plane of a and b): C₁₁ = 54.7, C₁₂ = 16.7, C₁₃ = 6.2, C₃₃ = 9.6, C₄₄ = 6.3, C₁₄ = 1.9.", "A polycrystal, by Hill's mean: bulk modulus 14.5 GPa, shear modulus 10.1 GPa, Young's modulus 24.6 GPa, Poisson's ratio 0.22. The crystal is so anisotropic that the mean is only a rough guide, since Reuss's and Voigt's bounds put the bulk modulus between 9.2 and 19.7 GPa and the shear modulus between 7.9 and 12.3 GPa."]}, "run_times": {"this_calculation": ["Our DFT code, PBE+U relaxation in a fixed cell for the elastic constants, 5 runs (14 atoms, 169 k-points, spin-polarised): from 18 s (1 step) to 2.3 min (6 steps) on 16 vCPUs (AMD EPYC), summing to 8.6 min.", "Our DFT code, PBE+U single point for the elastic constants (14 atoms, 169 k-points, spin-polarised): 13 s on 16 vCPUs (Intel Xeon).", "Together these used 2.3 vCPU-hours."]}}